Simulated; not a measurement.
{"formula": "Sr2RhH5", "space_group": "I4mm", "property": "orbital make-up of the electronic states", "method": {"name": "r²SCAN, with Löwdin's projections of the states", "program": "our DFT code", "known_error": "In our tests on 61 crystals, our DFT code and VASP agreed within 0.05 eV on a centre and 1 point on a share nine times in ten, but another choice of orbitals often changes a share by 10 to 60% of itself, and typically moves a centre by 0.1 eV, or by 0.3 for an early metal's d and 0.7 for a metal's p."}, "notes": ["Our DFT code projects the states on free atoms' orbitals, made orthogonal by Löwdin's method, and our own script averages over energy, so counts and shares are approximate.", "A shell's centre is the mean energy of the middle 80% of its filled states, over all its element's atoms, and its marks are the means around their 10% and 90% points. Its count includes its share of the bonds, so a formally empty shell has one too.", "Energies are from the valence-band top, and states are counted down to −12 eV. A shell may have gaps between its marks, so its centre is a mean and needn't be a level. Weight in a distant band can pull a mark far out, and the centre too.", "The shares of the highest filled and the lowest empty state are means over any states that are degenerate with them. Those within 0.3 eV can differ, since a flatter band nearby can outweigh that state.", "The rest of the states lies in shells that aren't named, such as most elements' outer s, or in no orbital, as between the atoms. Most metals' empty p shells aren't projected on, so their neighbours' counts and shares take in part of that weight.", "The empty d shell of Sr is projected on for the shares, and not for the counts.", "The d shell of Sr is wide enough to take in part of the neighbours' states, so its weight in the filled states can be too high."], "values": {"filled_shells": {"Rh 4d": {"electrons_per_atom": 8.5, "centre_eV": -2.87, "lower_mark_eV": -5.8, "upper_mark_eV": -1.5}, "H 1s": {"electrons_per_atom": 1.4, "centre_eV": -4.58, "lower_mark_eV": -6.5, "upper_mark_eV": -2.4}}, "shares_within_0.3_eV_of_the_valence_band_top_percent": {"Rh 4d": 40, "Sr 4d": 24, "H 1s": 21, "the rest": 15}, "shares_within_0.3_eV_of_the_conduction_band_bottom_percent": {"Sr 4d": 45, "Rh 4d": 27, "H 1s": 14, "the rest": 14}, "shares_of_the_highest_filled_state_percent": {"Rh 4d": 46, "H 1s": 26, "Sr 4d": 18, "the rest": 11}, "shares_of_the_lowest_empty_state_percent": {"Sr 4d": 51, "Rh 4d": 30, "H 1s": 10, "the rest": 8}}, "structure": {"cell": {"a": 5.332, "c": 7.748}, "sites": [["Sr", "4b", 0, 0.5, 0], ["Rh", "2a", 0, 0, 0.2418], ["H", "2a", 0, 0, 0.0095], ["H", "8c", 0.2216, 0.2216, 0.2552]], "relaxed_in": "r²SCAN", "starting_structure": "a calculated one from the Materials Project"}, "ground_state": {"method": "r²SCAN", "program": "our DFT code", "energy_above_hull_meV_per_atom": 0, "magnetic_order": "none"}, "notes_on_the_results": {"notes": ["The remaining notes are on the crystal's structure and ground state.", "At its size, the gap in r²SCAN is typically 20 to 40% too narrow, by our tests, and can be under half the real one."]}, "run_times": {"this_property": ["Our DFT code, r²SCAN single point with density of states, 2 runs (8 atoms, 8×8×8 k-mesh, 14×14×14 k-mesh for the density of states): 8 s each on 16 vCPUs (AMD EPYC).", "Of these, the runs added for the analysis of the shells (methods run: r²SCAN) used 2.1 vCPU-minutes.", "Of these, the runs added for the analysis of the band edges (methods run: r²SCAN) used 2.1 vCPU-minutes.", "A calculation may also rest on runs that weren't added for it."]}}